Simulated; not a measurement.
{"material": "amorphous Ca₀.₇Si₀.₃O₁.₃ on Ga₂AsP", "family": "amorphous insulators on silicon, germanium and other cubic channels", "design": {"channel": "Ga2AsP", "host": "Ca", "guest": "Si", "share": 0.3, "nitrogen": 0}, "what": "one cell of amorphous Ca₀.₇Si₀.₃O₁.₃", "formula": "Ca35O65Si15", "method": "Quenched from the melt with the learned potential PET-MAD, which also gave the vibrations, and relaxed with its cell in r²SCAN (our DFT code). The gap with vibrations is from one snapshot, so its difference from the gap at rest is noisy. A gap is at Γ. It passes over one filled level for every 20 anions, and up to as many empty ones that are spread over fewer than ten atoms. Our DFT code is version 0.2.0, and VASP is version 6.6.1, in our patched build r10. PET-MAD gives forces in two ways, as the gradient of its energy and by a quicker direct prediction, which needn't agree with it. This cell was quenched with the gradient, and the glasses in the method's own check against measurements with the direct forces. The optical permittivity is from r²SCAN in VASP.", "check_against_measurements": {"summary": "This method failed its check, against internal photoemission from one group on 12 channels and photoemission from seven groups on silicon. Between channels, a change in the insulator's conduction edge over the channel's valence edge was 0.68 eV off (root mean square), where 0.5 was allowed and predicting no change gives 0.70. A change of insulator was 0.69 eV off for electrons, against 0.64, and 0.87 for holes, against 0.92. Without silica, both were about twice as far off as predicting no change. Against internal photoemission, the conduction edges of insulators other than silica lay 0.5 eV too low on silicon, on average, and 0.5 eV too high on germanium. Barriers for holes were 0.7 eV too high on average, and Al₂O₃'s and HfO₂'s on silicon 0.9 to 2.3 eV too high. Nine of the alloy channels weren't compared, SiGe among them. The channel's gap, which the barrier for electrons subtracts, is unchecked, as are the density, the permittivity and the bonds.", "properties": {}}, "caveats": ["By our own rule, a cell is partly crystallised if its cations' strongest Bragg peak is over half a perfect crystal's. Glassy ones have 0.15 to 0.4 of it, and some lie between.", "The hybrid's gaps of these glasses can miss those of real films by about 2 eV either way. Silica's is 9.9 eV against a measured 8.9 (Afanas'ev and Stesmans, 2000)."], "quench_ps": 13.8, "partly_crystallised": false, "density_g_cm3": 2.919, "optical_permittivity_zz": 2.899, "gap_ev": {"r2scan": 4.043, "hse06": 5.039, "dielectric_dependent_pbe0": 6.63, "dielectric_dependent_pbe0_with_vibrations": 6.178}, "cations": {"Ca": {"anions_around": 5.914, "median_bond_angstrom": 2.382}, "Si": {"anions_around": 4.0, "median_bond_angstrom": 1.635}}, "largest_force_left_ev_angstrom": 0.05, "structure_from_learned_potential": {"lattice_angstrom": [[11.813, 0.0, 0.0], [0.0, 11.813, 0.0], [0.0, 0.0, 11.813]], "sites_fractional": [["Ca", 0.592, 0.8949, 0.2183], ["O", 0.5877, 0.8948, 0.6182], ["O", 0.4787, 0.728, 0.2743], ["O", 0.2111, 0.3872, 0.7852], ["O", 0.6999, 0.8162, 0.4091], ["O", 0.221, 0.1237, 0.6264], ["Ca", 0.0689, 0.3624, 0.153], ["Ca", 0.2953, 0.2976, 0.9709], ["O", 0.1142, 0.932, 0.4587], ["Si", 0.8632, 0.0114, 0.1727], ["O", 0.854, 0.3593, 0.2027], ["O", 0.822, 0.4528, 0.4531], ["Ca", 0.7891, 0.1117, 0.7428], ["Si", 0.3331, 0.8012, 0.6912], ["Si", 0.571, 0.6418, 0.2132], ["O", 0.0471, 0.831, 0.8924], ["O", 0.6354, 0.5618, 0.3009], ["Si", 0.1523, 0.7507, 0.8443], ["Si", 0.4733, 0.4551, 0.5718], ["O", 0.052, 0.6148, 0.5483], ["Ca", 0.4327, 0.7587, 0.9408], ["Ca", 0.5528, 0.2623, 0.836], ["O", 0.7479, 0.6602, 0.6426], ["O", 0.1656, 0.7153, 0.2047], ["Ca", 0.7107, 0.5976, 0.4736], ["Ca", 0.28, 0.5432, 0.1823], ["O", 0.0811, 0.356, 0.539], ["O", 0.5283, 0.0894, 0.2392], ["O", 0.5767, 0.162, 0.0286], ["O", 0.4813, 0.4364, 0.7099], ["O", 0.8569, 0.0193, 0.591], ["O", 0.0126, 0.2245, 0.2933], ["Si", 0.2473, 0.094, 0.1046], ["O", 0.3707, 0.1776, 0.8481], ["Ca", 0.3501, 0.514, 0.8459], ["Ca", 0.08, 0.4836, 0.9197], ["O", 0.3723, 0.1666, 0.1114], ["O", 0.7575, 0.9388, 0.1289], ["O", 0.8582, 0.9646, 0.8719], ["Ca", 0.1118, 0.7462, 0.4365], ["Ca", 0.4523, 0.0393, 0.9533], ["O", 0.9783, 0.6614, 0.3146], ["Ca", 0.2404, 0.0389, 0.8009], ["O", 0.7517, 0.2825, 0.8768], ["O", 0.231, 0.4619, 0.0267], ["O", 0.2254, 0.0087, 0.2102], ["Ca", 0.8769, 0.299, 0.5357], ["Ca", 0.7518, 0.05, 0.4436], ["O", 0.406, 0.9096, 0.7548], ["O", 0.6754, 0.4796, 0.032], ["Ca", 0.8277, 0.5993, 0.0176], ["Ca", 0.1776, 0.5041, 0.627], ["Ca", 0.7229, 0.2969, 0.0656], ["Ca", 0.587, 0.6259, 0.7343], ["O", 0.8368, 0.7443, 0.8944], ["Ca", 0.3377, 0.2661, 0.68], ["O", 0.1698, 0.4407, 0.2943], ["O", 0.6014, 0.0208, 0.8171], ["Ca", 0.0028, 0.491, 0.4081], ["Ca", 0.6819, 0.381, 0.332], ["Ca", 0.773, 0.8396, 0.5955], ["O", 0.1129, 0.6294, 0.7974], ["Ca", 0.5116, 0.7853, 0.4685], ["O", 0.9562, 0.7587, 0.1217], ["O", 0.9362, 0.8202, 0.7072], ["O", 0.4704, 0.3907, 0.968], ["O", 0.7145, 0.21, 0.5889], ["O", 0.0607, 0.0866, 0.7962], ["O", 0.9686, 0.3111, 0.9451], ["O", 0.8781, 0.9789, 0.3058], ["O", 0.5587, 0.3045, 0.1975], ["O", 0.5665, 0.1353, 0.4475], ["O", 0.3334, 0.8138, 0.5568], ["O", 0.8814, 0.4861, 0.8512], ["O", 0.1584, 0.1952, 0.0806], ["Si", 0.465, 0.088, 0.3642], ["Ca", 0.3437, 0.8549, 0.2163], ["O", 0.5835, 0.8041, 0.8254], ["Si", 0.8802, 0.2394, 0.2621], ["Si", 0.5853, 0.2266, 0.5547], ["Si", 0.5428, 0.4999, 0.0113], ["O", 0.2388, 0.7464, 0.9496], ["O", 0.8377, 0.1492, 0.1582], ["Si", 0.9153, 0.8432, 0.8408], ["Si", 0.5099, 0.1914, 0.1442], ["O", 0.3745, 0.684, 0.7445], ["O", 0.9055, 0.2929, 0.7264], ["O", 0.7989, 0.2177, 0.3686], ["O", 0.6645, 0.719, 0.1439], ["O", 0.4868, 0.5639, 0.1273], ["O", 0.5048, 0.1964, 0.6565], ["O", 0.0167, 0.5508, 0.1091], ["O", 0.9874, 0.999, 0.1165], ["Ca", 0.921, 0.6212, 0.7005], ["Ca", 0.7047, 0.8761, 0.9576], ["O", 0.4686, 0.888, 0.0745], ["O", 0.3426, 0.4238, 0.5371], ["Si", 0.0322, 0.6645, 0.1863], ["O", 0.2041, 0.8331, 0.74], ["Ca", 0.8228, 0.7819, 0.2661], ["O", 0.5174, 0.5938, 0.914], ["Ca", 0.089, 0.2512, 0.7058], ["Ca", 0.2843, 0.0013, 0.502], ["Ca", 0.0326, 0.977, 0.6349], ["Ca", 0.2245, 0.3116, 0.4181], ["O", 0.5581, 0.3574, 0.5058], ["O", 0.2509, 0.0099, 0.9956], ["O", 0.4442, 0.951, 0.375], ["O", 0.5232, 0.5798, 0.5424], ["Ca", 0.0637, 0.0385, 0.3119], ["Si", 0.8723, 0.3472, 0.8487], ["O", 0.3503, 0.1553, 0.3881], ["Ca", 0.0001, 0.1199, 0.9648], ["Ca", 0.1142, 0.8647, 0.0687], ["Si", 0.552, 0.9134, 0.7471]]}, "structure_after_r2scan": {"lattice_angstrom": [[11.552, -0.295, -0.153], [-0.295, 11.538, -0.272], [-0.153, -0.272, 12.24]], "sites_fractional": [["Ca", 0.5887, 0.8782, 0.209], ["O", 0.5793, 0.8418, 0.6482], ["O", 0.4647, 0.7082, 0.2737], ["O", 0.2119, 0.3927, 0.7784], ["O", 0.7024, 0.8163, 0.4178], ["O", 0.2046, 0.1236, 0.6278], ["Ca", 0.0649, 0.3582, 0.1618], ["Ca", 0.3196, 0.3026, 0.975], ["O", 0.1302, 0.9337, 0.4584], ["Si", 0.869, 0.0042, 0.1707], ["O", 0.8707, 0.3573, 0.227], ["O", 0.8144, 0.4537, 0.4583], ["Ca", 0.8034, 0.1228, 0.7398], ["Si", 0.3217, 0.7966, 0.6852], ["Si", 0.5639, 0.6224, 0.222], ["O", 0.034, 0.8359, 0.8907], ["O", 0.6131, 0.5402, 0.3115], ["Si", 0.1403, 0.758, 0.8398], ["Si", 0.469, 0.4518, 0.5725], ["O", 0.0501, 0.621, 0.5478], ["Ca", 0.4211, 0.735, 0.9686], ["Ca", 0.564, 0.2491, 0.8085], ["O", 0.7478, 0.6593, 0.6413], ["O", 0.1745, 0.734, 0.2092], ["Ca", 0.7012, 0.5933, 0.477], ["Ca", 0.2798, 0.551, 0.176], ["O", 0.0688, 0.3592, 0.5374], ["O", 0.5221, 0.0707, 0.2408], ["O", 0.5916, 0.1053, 0.0355], ["O", 0.4882, 0.4261, 0.703], ["O", 0.8536, 0.0319, 0.5813], ["O", 0.0279, 0.2174, 0.3009], ["Si", 0.2469, 0.1008, 0.0993], ["O", 0.3759, 0.1749, 0.8439], ["Ca", 0.3692, 0.5068, 0.836], ["Ca", 0.0972, 0.494, 0.9254], ["O", 0.3854, 0.1572, 0.0997], ["O", 0.7577, 0.9253, 0.127], ["O", 0.8619, 0.9915, 0.8728], ["Ca", 0.1342, 0.7436, 0.4425], ["Ca", 0.4303, 0.0159, 0.9523], ["O", 0.9896, 0.6569, 0.3104], ["Ca", 0.2279, 0.0438, 0.7952], ["O", 0.7527, 0.2817, 0.8815], ["O", 0.2756, 0.4891, 0.9999], ["O", 0.2252, 0.0106, 0.1943], ["Ca", 0.862, 0.3078, 0.55], ["Ca", 0.7591, 0.0307, 0.4267], ["O", 0.3919, 0.9273, 0.7207], ["O", 0.6941, 0.4823, 0.0438], ["Ca", 0.8136, 0.6333, 0.0025], ["Ca", 0.1755, 0.5126, 0.6291], ["Ca", 0.7428, 0.2991, 0.069], ["Ca", 0.5895, 0.6517, 0.734], ["O", 0.8029, 0.7754, 0.8833], ["Ca", 0.332, 0.2683, 0.6825], ["O", 0.1793, 0.4445, 0.2961], ["O", 0.6104, 0.041, 0.7817], ["Ca", 0.9963, 0.4891, 0.4069], ["Ca", 0.6792, 0.3634, 0.3359], ["Ca", 0.7674, 0.8435, 0.6001], ["O", 0.0979, 0.6308, 0.7937], ["Ca", 0.5012, 0.7696, 0.4682], ["O", 0.956, 0.7398, 0.1202], ["O", 0.9275, 0.8364, 0.7089], ["O", 0.4986, 0.3808, 0.9497], ["O", 0.69, 0.2296, 0.6198], ["O", 0.0483, 0.0975, 0.7867], ["O", 0.9682, 0.3205, 0.9547], ["O", 0.8918, 0.9682, 0.2972], ["O", 0.585, 0.2811, 0.1821], ["O", 0.5821, 0.1408, 0.4338], ["O", 0.3152, 0.7888, 0.5536], ["O", 0.8816, 0.5012, 0.8665], ["O", 0.1725, 0.2141, 0.0866], ["Si", 0.4666, 0.0822, 0.3636], ["Ca", 0.3346, 0.858, 0.2358], ["O", 0.5332, 0.8555, 0.8643], ["Si", 0.8909, 0.2326, 0.2785], ["Si", 0.5714, 0.2224, 0.5498], ["Si", 0.5623, 0.4978, 0.006], ["O", 0.2293, 0.7605, 0.9422], ["O", 0.8375, 0.1436, 0.1741], ["Si", 0.903, 0.862, 0.8371], ["Si", 0.5262, 0.1603, 0.1392], ["O", 0.3681, 0.6864, 0.7455], ["O", 0.9053, 0.314, 0.736], ["O", 0.8118, 0.2118, 0.3822], ["O", 0.6663, 0.7042, 0.171], ["O", 0.4918, 0.5499, 0.1172], ["O", 0.4669, 0.1649, 0.6132], ["O", 0.0648, 0.5464, 0.1148], ["O", 0.9873, 0.001, 0.1054], ["Ca", 0.9215, 0.6207, 0.6932], ["Ca", 0.696, 0.9426, 0.953], ["O", 0.4414, 0.8783, 0.0898], ["O", 0.3324, 0.4196, 0.5445], ["Si", 0.0446, 0.6629, 0.1889], ["O", 0.194, 0.8333, 0.7365], ["Ca", 0.8284, 0.7703, 0.2729], ["O", 0.5472, 0.5979, 0.9159], ["Ca", 0.0813, 0.2594, 0.6983], ["Ca", 0.308, 0.0107, 0.5273], ["Ca", 0.0344, 0.9842, 0.6195], ["Ca", 0.2136, 0.3113, 0.4143], ["O", 0.5476, 0.3542, 0.503], ["O", 0.2274, 0.0245, 0.9841], ["O", 0.447, 0.9446, 0.3892], ["O", 0.5163, 0.5821, 0.5489], ["Ca", 0.083, 0.032, 0.3165], ["Si", 0.8728, 0.3593, 0.8595], ["O", 0.3507, 0.1478, 0.3851], ["Ca", 0.0115, 0.1226, 0.9588], ["Ca", 0.1145, 0.8654, 0.0645], ["Si", 0.5362, 0.9219, 0.7487]]}, "run_times": ["r²SCAN and HSE06 on the channel's crystal in our DFT code (8 atoms): 49 s on 16 vCPUs (AMD EPYC).", "melt and quench of the insulator on the channel with PET-MAD, 10 runs (238 atoms): 510 to 1,295 s each on 16 vCPUs (AMD EPYC, Intel Xeon).", "r²SCAN relaxation of the stack in our DFT code, 10 runs (238 atoms): 265 to 829 s each on 16 vCPUs (AMD EPYC, Intel Xeon).", "melt, quench and vibrations of the glass with PET-MAD, on its energy's gradient, 6 runs (115 atoms): 4,352 to 6,070 s each on 4 vCPUs (AMD EPYC).", "r²SCAN relaxation of the glass in our DFT code, 6 runs (115 atoms): 104 to 885 s each on 16 vCPUs (AMD EPYC, Intel Xeon).", "levels of the glass in our DFT code, once with HSE06 and twice with dielectric-dependent PBE0, 6 runs (115 atoms): 193 to 770 s each on 16 vCPUs (AMD EPYC, Intel Xeon)."]}